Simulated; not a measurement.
{"formula": "Zn2AuGaTe4", "space_group": "I-42m", "property": "refractive index and optical absorption", "method": {"name": "r²SCAN+rVV10 by independent particles, moved to HSE06's gap, without excitons, local fields, phonons or spin–orbit coupling", "program": "dft", "known_error": "In our tests on 54 crystals with direct gaps over 1.2 eV, it missed the refractive index measured below the gap by 3% on average, while Abbe numbers were about a quarter too high, and absorption near the edge was often only half the measured."}, "notes": ["The onsets share the error of HSE06's gap. In our tests on 150 semiconductors to which it gave 1 to 4 eV, HSE06 missed the measured gap by 0.3 eV on average, and was up to about 1 eV too narrow in ionic ones.", "The remaining notes are on the crystal's structure and ground state.", "Without spin–orbit coupling, a narrow gap in r²SCAN+rVV10 of a compound of Sb, Te, Hg or Tl can be too wide as well as too narrow.", "With spin–orbit coupling a gap in r²SCAN+rVV10 is usually too narrow, so it needn't be nearer the real one than the gap without."], "caution": "Some of these results are doubtful; see the notes after them.", "structure": {"cell": {"a": 6.161, "c": 12.129}, "sites": [["Au", "2a", 0, 0, 0], ["Zn", "4d", 0, 0.5, 0.25], ["Ga", "2b", 0, 0, 0.5], ["Te", "8i", 0.2562, 0.2562, 0.1274]], "relaxed_in": "r²SCAN+rVV10", "starting_structure": "a guess, made by putting other elements into a known structure and scaling its cell"}, "values": {"refractive_index_at_long_wavelengths": 3.08, "electronic_permittivity": 9.48, "refractive_index_at_589_nm": 3.64, "refractive_index_at_589_nm_by_polarisation": {"across c": 3.67, "along c": 3.58}, "birefringence_at_long_wavelengths": 0.036, "birefringence_at_589_nm": 0.088, "abbe_number": null, "onset_of_direct_absorption_at_1_per_μm_eV": 1.37, "onset_above_band_gap_eV": 0.04, "onset_of_direct_absorption_at_10_per_μm_eV": 2.35, "direct_absorption_at_589_nm_per_μm": 6.1, "efficiency_of_an_ideal_solar_cell_0.5_μm_thick_by_direct_absorption_percent": 31.4}, "ground_state": {"method": "r²SCAN+rVV10", "program": "dft", "energy_above_hull_meV_per_atom": 32, "magnetic_order": "none"}, "notes_on_the_results": {"notes": ["Every transition is moved up by 0.48 eV, which makes the least direct gap 1.33 eV, as in HSE06. That is also its band gap.", "The transition across r²SCAN+rVV10's least direct gap, at Γ, is allowed: its Kane energy 2|p|²/m is 11.83 eV, as a mean over polarisations (12 across c and 11 along c). That is summed over the 3 transitions within about 0.03 eV of the lowest.", "Up to 8 eV, the mean ε₂, smoothed, has peaks of 11 at 2.7 eV, 12 at 4.8 eV and 12 at 5.6 eV.", "Light of 589 nm lies above the direct gap, so the index there is the real part of a complex one, which we haven't tested and which can change fast with the wavelength. The mean index rises by 0.7613 from 656 to 486 nm, for an Abbe number of 3.5, which doesn't count, since the crystal absorbs at or near those wavelengths.", "Sunlight (AM1.5G) offers 35.3 mA/cm² above the band gap of 1.33 eV, of which a film 500 nm thick on a mirror, with no reflection at its front, absorbs 33.2. With only the radiative loss of a perfect absorber with that gap, a film's efficiency would be 31.4%.", "Spin–orbit coupling, which is left out, narrows the least direct gap by 0.27 eV, and may move the onsets by as much. The absorption at 589 nm could then be much stronger."]}, "run_times": {"this_property": ["HSE06 single point with band energies (8 atoms, 75 k-points, bands at 1 k-point): 27 s on 16 vCPUs (AMD EPYC).", "r²SCAN+rVV10 single point with independent-particle optics, 2 runs (8 atoms, 147 k-points): 51 s (1 k-point for the optics, 14 empty bands) and 3.3 min (42 empty bands) on 4 vCPUs (AMD EPYC).", "Together these used 24 vCPU-minutes."]}}